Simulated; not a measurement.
{"formula": "WMo2Te6", "space_group": "P3m1", "property": "dielectric response", "method": {"name": "r²SCAN perturbation theory for the field, and r²SCAN+rVV10 finite displacements for the vibrations, at 0 K", "program": "dft", "known_error": "In our tests against measurements, in r²SCAN, electronic permittivities over 5, in transition metals' compounds, were typically 16% too high (12 crystals), and static ones under 20 in those compounds were 13% off (10, mostly measured at room temperature)."}, "notes": ["In our tests on crystals that have gaps under 1.5 eV and no Pb or Bi, the electronic permittivity was up to 40% off.", "The indices and the reflectance, at normal incidence, hold well below the gap and above the vibrations, and the polarisability is by Clausius and Mossotti's relation. A single permittivity is a mean over directions, and the single index and the reflectance follow from the mean electronic permittivity. The principal indices are listed lowest first, and the birefringence is their spread.", "Tensors have x along a and y in the plane of a and b, and a Born tensor is that of the atom at its site's listed position, with a row for each direction of the field. An element's sites are numbered in the structure's order.", "The listed frequencies are harmonic, at Γ and transverse, with each degenerate set given once. Stability away from Γ wasn't calculated.", "The values leave out spin–orbit coupling.", "The remaining notes are on the crystal's structure and ground state.", "Without spin–orbit coupling, a narrow gap in r²SCAN+rVV10 of a compound of Sb, Te, Hg or Tl can be too wide as well as too narrow.", "With spin–orbit coupling a gap in r²SCAN+rVV10 is usually too narrow, so it needn't be nearer the real one than the gap without."], "caution": "Some of these results are doubtful; see the notes after them.", "structure": {"cell": {"a": 3.54, "c": 22.029}, "sites": [["W", "1a", 0, 0, 0], ["Mo", "1a", 0, 0, 0.3557], ["Mo", "1b", "1/3", "2/3", 0.6777], ["Te", "1a", 0, 0, 0.5962], ["Te", "1a", 0, 0, 0.7592], ["Te", "1b", "1/3", "2/3", 0.0816], ["Te", "1b", "1/3", "2/3", 0.2743], ["Te", "1b", "1/3", "2/3", 0.4372], ["Te", "1b", "1/3", "2/3", 0.9183]], "relaxed_in": "r²SCAN+rVV10", "starting_structure": "a calculated one from the Alexandria database"}, "values": {"static_permittivity": 15.0, "electronic_permittivity": 14.1, "ionic_permittivity": 0.92, "refractive_index": 3.76, "principal_refractive_indices": [2.631, 4.208, 4.208], "birefringence": 1.577, "reflectance_below_the_gap": 0.336, "electronic_polarisability_Å3_per_formula_unit": 46.4, "static_permittivity_tensor": [[19.0, 0, 0], [0, 19.0, 0], [0, 0, 7.04]], "electronic_permittivity_tensor": [[17.7, 0, 0], [0, 17.7, 0], [0, 0, 6.92]], "born_charges_e": [{"site": "W", "mean": -2.0, "tensor": [[-2.51, 0, 0], [0, -2.51, 0], [0, 0, -0.98]]}, {"site": "Mo1", "mean": -2.44, "tensor": [[-3.12, 0, 0], [0, -3.12, 0], [0, 0, -1.07]]}, {"site": "Mo2", "mean": -2.44, "tensor": [[-3.12, 0, 0], [0, -3.12, 0], [0, 0, -1.09]]}, {"site": "Te1", "mean": 1.22, "tensor": [[1.56, 0, 0], [0, 1.56, 0], [0, 0, 0.54]]}, {"site": "Te2", "mean": 1.23, "tensor": [[1.56, 0, 0], [0, 1.56, 0], [0, 0, 0.57]]}, {"site": "Te3", "mean": 0.99, "tensor": [[1.25, 0, 0], [0, 1.25, 0], [0, 0, 0.48]]}, {"site": "Te4", "mean": 1.22, "tensor": [[1.55, 0, 0], [0, 1.55, 0], [0, 0, 0.54]]}, {"site": "Te5", "mean": 1.22, "tensor": [[1.56, 0, 0], [0, 1.56, 0], [0, 0, 0.54]]}, {"site": "Te6", "mean": 0.99, "tensor": [[1.26, 0, 0], [0, 1.26, 0], [0, 0, 0.46]]}], "infrared_active_frequencies_cm-1": [6, 20, 26, 31, 119, 120, 123, 175, 177, 182, 200, 238, 238, 246, 291, 293], "permittivity_that_each_adds": [0.0, 0.0, 0.0, 0.0, 0.0, 0.0, 0.0, 0.0, 0.0, 0.0, 0.2, 0.3, 0.37, 0.01, 0.03, 0.0], "other_optical_frequencies_cm-1": [], "highest_polar_longitudinal_frequency_cm-1": 293}, "ground_state": {"method": "r²SCAN+rVV10", "program": "dft", "energy_above_hull_meV_per_atom": 22, "magnetic_order": "none"}, "notes_on_the_results": {"notes": ["The least direct gap is only 1.00 eV in r²SCAN+rVV10, whose gaps are usually too narrow, so the electronic permittivity and the figures that grow with it may be too large. In our tests r²SCAN's ε∞ was 7% above measurement in GaAs, but 29% in Cu₂O, whose band edge has d states.", "Of the 0.92 that the ions add to the mean permittivity, 0.37 comes from the vibration at 238 cm⁻¹ (kinetic energy 73% Mo and 27% Te), 0.30 from that at 238 cm⁻¹ (73% Mo and 27% Te) and 0.20 from that at 200 cm⁻¹ (58% W and 42% Te). The polar vibrations' mean frequency, weighted by what each adds and taken over inverse squares, is 229 cm⁻¹. That leaves out those under 200 cm⁻¹, which together add under 0.01.", "The lowest optical vibration's kinetic energy is 66% Te, 20% W and 14% Mo, and the highest one's 73% Mo and 27% Te.", "The lowest frequency is too near zero to tell whether the crystal would distort, since for such a vibration a real one under 20 cm⁻¹ can't be told from an imaginary one.", "In this method a strain lowers the structure's energy, so it is mechanically unstable, and these values are for it undistorted."]}, "run_times": {"this_property": ["r²SCAN+rVV10 finite-difference Γ-point phonons with their ground state (9 atoms, 144 k-points): 71 s on 16 vCPUs (AMD EPYC).", "r²SCAN DFPT permittivity and Born charges with their ground state (9 atoms, 144 k-points, further k-points of its own for the field's response): 34 s on 16 vCPUs (AMD EPYC).", "Together these used 28 vCPU-minutes."]}}